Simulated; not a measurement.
{"formula": "NdBi2O4Cl", "space_group": "P4/mmm", "property": "electronic permittivity and Born charges", "method": {"name": "HSE06 perturbation theory, with the ions held, on the structure from r²SCAN", "program": "our DFT code", "known_error": "In our tests of HSE06 on 19 crystals without moments, the electronic permittivity was typically 2% from the measured one, and at worst 35% too low, but no tested crystal had 4f in the core."}, "notes": ["The indices and the reflectance, at normal incidence, hold well below the gap and above the vibrations, and the polarisability is by Clausius and Mossotti's relation. A single permittivity is a mean over directions, and the single index and the reflectance follow from the mean electronic permittivity. The principal indices are listed lowest first, and the birefringence is their spread.", "Tensors have x along a and y in the plane of a and b, and a Born tensor is that of the atom at its site's listed position, with a row for each direction of the field.", "The structure's stability wasn't tested in HSE06.", "The values leave out spin–orbit coupling.", "The remaining notes are on the crystal's structure and ground state.", "Nd is calculated as trivalent, with its 4f electrons held in the core, so their moment and levels are left out. Its PAW file is pslibrary's, regenerated with an added f projector that was set by agreement with VASP.", "The gap in r²SCAN is typically 20 to 30% too narrow, by our tests.", "With spin–orbit coupling a gap in r²SCAN is usually too narrow, so it needn't be nearer the real one than the gap without.", "The ground state's values with spin–orbit coupling are our DFT code's without it, plus the changes that VASP finds in r²SCAN, since our DFT code can't add it with our PAW files that hold 4f electrons in the core."], "caution": "The crystal's structure or ground state is in some doubt; see the notes after the results.", "values": {"electronic_permittivity": 4.91, "refractive_index": 2.22, "principal_refractive_indices": [2.108, 2.268, 2.268], "birefringence": 0.16, "reflectance_below_the_gap": 0.143, "electronic_polarisability_Å3_per_formula_unit": 18.9, "electronic_permittivity_tensor": [[5.14, 0, 0], [0, 5.14, 0], [0, 0, 4.44]], "born_charges_e": [{"site": "Nd", "mean": 4.2, "tensor": [[3.75, 0, 0], [0, 3.75, 0], [0, 0, 5.12]]}, {"site": "Bi", "mean": 4.29, "tensor": [[5.11, 0, 0], [0, 5.11, 0], [0, 0, 2.65]]}, {"site": "O", "mean": -2.74, "tensor": [[-3.87, 0, 0], [0, -2.17, 0], [0, 0, -2.17]]}, {"site": "Cl", "mean": -1.83, "tensor": [[-1.88, 0, 0], [0, -1.88, 0], [0, 0, -1.74]]}]}, "structure": {"cell": {"a": 3.925, "c": 9.087}, "sites": [["Nd", "1a", 0, 0, 0], ["Bi", "2h", 0.5, 0.5, 0.281], ["O", "4i", 0, 0.5, 0.1621], ["Cl", "1b", 0, 0, 0.5]], "relaxed_in": "r²SCAN", "starting_structure": "a measured one from the Crystallography Open Database"}, "ground_state": {"method": "r²SCAN", "program": "our DFT code", "energy_above_hull_meV_per_atom": 0, "magnetic_order_without_4f_moments": "none"}, "notes_on_the_results": {"notes": ["The remaining notes are on the crystal's structure and ground state.", "The ground state's band edges weren't searched for again with spin–orbit coupling, so its gap with that may be too wide."]}, "run_times": {"this_property": ["Our DFT code, HSE06 single point (8 atoms, 32 k-points): 17 s on 16 vCPUs (AMD EPYC).", "Our DFT code, HSE06 DFPT permittivity and Born charges with their ground state (8 atoms, 32 k-points, 256-point k-mesh for the field's response in a reduced basis, 400-point k-mesh for the sum of the electric susceptibility, 18-point k-mesh for the exact exchange in that response): 7.0 min on 32 vCPUs (AMD EPYC).", "Together these used 3.8 vCPU-hours."]}}